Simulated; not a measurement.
{"formula": "La3HfSb5", "space_group": "P6_3/mcm", "property": "relaxed structure and formation energy", "method": {"name": "r²SCAN+rVV10", "program": "dft", "known_error": "On compounds with a large volume per atom in our tests, it missed measured formation enthalpies by 0.06 eV per atom and volumes by 1.7% on average. Its competing phases and elements may have used one too. Put on one zero, their energies agreed within 0.13 meV per atom in nine of ten, but about one magnetic run in fifty ended in another state."}, "notes": ["A learned potential took the relaxation's first steps, and DFT finished it. No distortion of lower symmetry was looked for, except any that an order of spins or orbitals brings, so the crystal may be unstable against one.", "The values with spin–orbit coupling rest on a further run, with no atom moved. All the others leave it out.", "The hull is built from a list of measured and predicted phases of these elements, in the same method. Most of those were relaxed by a learned potential and then loosely by DFT, which in a few left the potential's cell as it was.", "In our tests the cohesive energies of 22 transition metals missed by 0.4 eV per atom on average, and a compound carries its elements' errors in proportion.", "The states at the Fermi level are averaged over about 0.1 eV.", "A label such as Sb1 counts that element's sites, in the structure's order.", "The formation energy is relative to double hcp La, hcp Hf and rhombohedral Sb.", "Our list of phases has no other structure of this formula, so none was compared."], "values": {"formation_energy_eV_per_atom": -1.215, "energy_above_hull_meV_per_atom": 0, "cohesive_energy_eV_per_atom": 4.92, "band_gap_eV": 0.0, "states_at_fermi_level_per_eV_per_atom": 0.31, "unenhanced_sommerfeld_coefficient_mJ_per_K2_per_mol_of_atoms": 0.72, "density_g_per_cm3": 7.85, "volume_Å3_per_atom": 28.31, "magnetic_order": "none", "formation_energy_with_spin_orbit_eV_per_atom": -1.224, "band_gap_with_spin_orbit_eV": 0.0, "states_at_fermi_level_with_spin_orbit_per_eV_per_atom": 0.31, "dimensions_of_bonding": 3, "is_polar": false, "nearest_neighbours_Å": {"Hf–Sb": 2.93, "Sb–Sb": 3.18, "La–Sb": 3.25}, "neighbours": {"La": "9 Sb at 3.25 to 3.48 Å and 2 La at 3.90 Å", "Hf": "6 Sb at 2.93 Å and 2 Hf at 3.18 Å", "Sb1": "2 Sb at 3.18 Å and 6 La at 3.39 Å", "Sb2": "2 Hf at 2.93 Å (66° apart) and 5 La (2 at 3.25, 2 at 3.40 and 1 at 3.48 Å)"}, "lowest_mixture_of_other_formulas": [{"formula": "LaSb", "space_group": "Fm-3m", "share_of_atoms": 0.667, "formation_energy_eV_per_atom": -1.52, "structure_is_from": "the Materials Project"}, {"formula": "HfSb2", "space_group": "Pnnm", "share_of_atoms": 0.333, "formation_energy_eV_per_atom": -0.496, "structure_is_from": "the Materials Project"}], "energy_above_that_mixture_meV_per_atom": -37}, "structure": {"cell": {"a": 9.622, "c": 6.354}, "sites": [["La", "6g", 0.3825, 0, 0.25], ["Hf", "2b", 0, 0, 0], ["Sb", "4d", "1/3", "2/3", 0], ["Sb", "6g", 0.7437, 0, 0.25]], "relaxed_in": "r²SCAN+rVV10", "before_relaxation": {"source": "a calculated one from the Materials Project", "space_group": "P6_3/mcm", "cell": {"a": 9.671, "c": 6.395}, "sites": [["La", "6g", 0.3824, 0, 0.25], ["Hf", "2b", 0, 0, 0], ["Sb", "4d", "1/3", "2/3", 0], ["Sb", "6g", 0.7452, 0, 0.25]]}}, "notes_on_the_results": {"notes": ["The relaxed crystal is itself among the listed phases, one from the Materials Project, and the Materials Project or the COD lists a sample in its space group.", "No lower state came from starting with parallel spins."]}, "run_times": {"relaxation_and_ground_state": ["r²SCAN+rVV10 single point, 2 runs (18 atoms): 18 s (96 k-points, light settings) and 28 s (36 k-points, spin-polarised) on 4 vCPUs (AMD EPYC).", "r²SCAN+rVV10 single point, 3 runs (18 atoms): from 10 s (200 k-points) to 13 s (96 k-points, spin-polarised, light settings) on 16 vCPUs (AMD EPYC), summing to 34 s.", "r²SCAN+rVV10 relaxation, 2 runs (18 atoms): 21 s (96 k-points, 6 steps) and 40 s (200 k-points, 4 steps) on 16 vCPUs.", "r²SCAN+rVV10 single point with band energies (18 atoms, 96 k-points, bands at 72 k-points): 22 s on 16 vCPUs (AMD EPYC).", "r²SCAN+rVV10 single point with density of states (18 atoms, 45 k-points, 360-point k-mesh for the density of states): 14 s on 16 vCPUs (AMD EPYC).", "r²SCAN+rVV10+SOC single point with density of states (18 atoms, 45 k-points, 360-point k-mesh for the density of states): 57 s on 16 vCPUs (AMD EPYC).", "Together these used 53 vCPU-minutes."]}}